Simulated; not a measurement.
{"formula": "ZrPt2Cu", "space_group": "P4/mmm", "property": "relaxed structure and formation energy", "method": {"name": "r²SCAN", "program": "our DFT code", "known_error": "On alloys and other crystals with few anions or none in our tests, it missed measured formation enthalpies by 0.05 eV per atom and volumes by 1.5% on average. Its competing phases and elements may have used any of our builds. Put on one zero, their energies agreed within 0.13 meV per atom in nine of ten, but about one magnetic run in fifty ended in another state."}, "notes": ["A learned potential took the relaxation's first steps, and DFT finished it. No distortion of lower symmetry was looked for, except any that an order of spins or orbitals brings, so the crystal may be unstable against one.", "The values with spin–orbit coupling rest on a further run, with no atom moved. All the others leave it out. In our tests on six compounds, our DFT code and VASP differed by 0.01 eV per atom on average in the coupling's effect on the formation energy.", "The hull is built from a list of measured and predicted phases of these elements, in the same method. Most of those were relaxed by a learned potential and then loosely by DFT, which in a few left the potential's cell as it was.", "In our tests the cohesive energies of 22 transition metals missed by 0.4 eV per atom on average, and a compound carries its elements' errors in proportion.", "The states at the Fermi level are averaged over about 0.1 eV.", "The formation energy is relative to ω-Zr (lower in r²SCAN than its usual form), fcc Pt and fcc Cu."], "values": {"formation_energy_eV_per_atom": -0.841, "energy_above_hull_meV_per_atom": 58, "cohesive_energy_eV_per_atom": 6.08, "band_gap_eV": 0.0, "states_at_fermi_level_per_eV_per_atom": 0.25, "unenhanced_sommerfeld_coefficient_mJ_per_K2_per_mol_of_atoms": 0.6, "density_g_per_cm3": 14.1, "volume_Å3_per_atom": 16.05, "magnetic_order": "none", "formation_energy_with_spin_orbit_eV_per_atom": -0.816, "band_gap_with_spin_orbit_eV": 0.0, "states_at_fermi_level_with_spin_orbit_per_eV_per_atom": 0.25, "dimensions_of_bonding": 3, "is_polar": false, "nearest_neighbours_Å": {"Pt–Pt": 2.65, "Pt–Cu": 2.74, "Zr–Cu": 2.79}, "neighbours": {"Zr": "2 Cu at 2.79 Å, 8 Pt at 2.81 Å and 4 Zr at 3.39 Å", "Pt": "2 Pt at 2.65 and 2.94 Å, 4 Cu at 2.74 Å and 4 Zr at 2.81 Å", "Cu": "8 Pt at 2.74 Å and 2 Zr at 2.79 Å"}, "shortest_distances_of_other_pairs_Å": {"Cu–Cu": 3.39}, "lowest_mixture_of_other_formulas": [{"formula": "ZrPt3", "space_group": "P6_3/mmc", "share_of_atoms": 0.432, "formation_energy_eV_per_atom": -1.119, "structure_is_from": "the Materials Project"}, {"formula": "ZrPtCu4", "space_group": "F-43m", "share_of_atoms": 0.375, "formation_energy_eV_per_atom": -0.433, "structure_is_from": "Alexandria"}, {"formula": "Zr7Pt10", "space_group": "Cmce", "share_of_atoms": 0.193, "formation_energy_eV_per_atom": -1.187, "structure_is_from": "the Materials Project"}], "energy_above_that_mixture_meV_per_atom": 34}, "structure": {"cell": {"a": 3.389, "c": 5.589}, "sites": [["Zr", "1a", 0, 0, 0], ["Pt", "2h", 0.5, 0.5, 0.2629], ["Cu", "1b", 0, 0, 0.5]], "relaxed_in": "r²SCAN", "before_relaxation": {"source": "a calculated one from the Alexandria database", "space_group": "P4/mmm", "cell": {"a": 3.419, "c": 5.633}, "sites": [["Zr", "1a", 0, 0, 0], ["Pt", "2h", 0.5, 0.5, 0.2618], ["Cu", "1b", 0, 0, 0.5]]}}, "notes_on_the_results": {"notes": ["The crystal lies 58 meV per atom above another structure of this formula, one from Alexandria in space group Pmmn. That structure has a formation energy of −0.899 eV per atom and 15.7 Å³ per atom, and is listed with 8 atoms in its primitive cell. On its own mesh of k-points, that structure's gap is zero in r²SCAN.", "No lower state came from starting with parallel spins."]}, "run_times": {"relaxation_and_ground_state": ["The learned potential PET-MAD, first guess at the structure, which DFT may not use (4 atoms): 16 s on 4 vCPUs (AMD EPYC).", "Our DFT code, r²SCAN single point, 4 runs (4 atoms): from 5 s (128 k-points, spin-polarised) to 14 s (512 k-points, spin-polarised, light settings) on 4 vCPUs, summing to 33 s.", "Our DFT code, r²SCAN relaxation (4 atoms, 576 k-points, 5 steps): 14 s on 4 vCPUs (Intel Xeon).", "Our DFT code, r²SCAN relaxation (4 atoms, 3,136 k-points, 4 steps): 13 s on 16 vCPUs (Intel Xeon).", "Our DFT code, r²SCAN single point with band energies (4 atoms, 640 k-points, bands at 306 k-points): 9 s on 4 vCPUs (Intel Xeon).", "Our DFT code, r²SCAN single point with density of states (4 atoms, 2,744 k-points): 17 s on 4 vCPUs (Intel Xeon).", "Our DFT code, r²SCAN+SOC single point with density of states (4 atoms, 2,744 k-points): 25 s on 16 vCPUs (Intel Xeon).", "Together these used 16 vCPU-minutes."]}}